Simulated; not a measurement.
{"formula": "ScNiSn2", "space_group": "Cmcm", "property": "Mössbauer parameters", "of": {"nucleus": "119Sn"}, "method": {"name": "r²SCAN", "program": "dft", "known_error": "In our tests its isomer shifts missed 27 measured ones by 0.12 mm/s on average, and its splittings were typically a quarter off, and too large for tin(II)."}, "notes": ["The parameters are for atoms at rest. Velocities are for the γ ray of 23.87 keV. The splitting has the sign of eQVzz, for the excited level's tabulated quadrupole moment Q of −132 mb (Stone, IAEA, INDC(NDS)-0833, 2021). A site's number counts its element's sites in the structure's order.", "The isomer shift is against CaSnO₃ or SnO₂, from the density at the nucleus by a straight line that is fitted to the measured shifts of 27 sites. How well it ranks similar crystals hasn't been tested.", "Spin–orbit coupling is left out, which can move the gradients at and beside Sn. In our tests it moved some heavy elements' by next to nothing, and Bi's in Bi₂Se₃ by over half.", "Where the asymmetry is near 1, the signs and Vzz's axis say little.", "The remaining notes are on the crystal's structure and ground state.", "r²SCAN puts grey tin, the reference for Sn, about 0.1 eV per atom too far below white tin, the metal (against the real difference in Mehl et al., arXiv:2010.07168). So a metal's formation energy can be about 0.1 eV too high for each Sn atom, as our fit to measured intermetallics also finds, with a wide scatter. That changes its energy above the hull only where elemental Sn is a competing phase."], "structure": {"cell": {"a": 4.117, "b": 18.968, "c": 4.238}, "sites": [["Sc", "4c", 0, 0.1116, 0.25], ["Ni", "4c", 0, 0.3268, 0.25], ["Sn", "4c", 0, 0.4531, 0.25], ["Sn", "4c", 0, 0.7479, 0.25]], "relaxed_in": "r²SCAN", "starting_structure": "a guess, made by putting other elements into a known structure and scaling its cell"}, "values": {"sites": {"Sn1": {"isomer_shift_mm_per_s": 1.8, "quadrupole_splitting_mm_per_s": 0.51, "Vzz_1e21_V_per_m2": 5.29, "asymmetry": 0.99}, "Sn2": {"isomer_shift_mm_per_s": 1.52, "quadrupole_splitting_mm_per_s": 0.94, "Vzz_1e21_V_per_m2": -11.3, "asymmetry": 0.14, "Vzz_axis": "along b"}}, "mean_isomer_shift_mm_per_s": 1.66}, "ground_state": {"method": "r²SCAN", "program": "dft", "energy_above_hull_meV_per_atom": 173, "magnetic_order": "none"}, "notes_on_the_results": {"notes": ["At Sn1 the asymmetry is so near 1 that the quadrupole splitting and Vzz have no sign.", "By Löwdin's projections, Sn1's valence shell holds 1.40 s and 3.11 p electrons, of which the p orbital along the axis of Vzz holds 1.02 electrons, and the two across it 1.04 each on average; Sn2's valence shell holds 1.35 s and 3.04 p electrons, of which the p orbital along the axis of Vzz holds 1.20 electrons, and the two across it 0.92 each on average. These counts move charge from anions to cations, so they compare only between sites with like neighbours, and to about 0.03 electron. In our tests such counts followed large changes of a gradient, but not always those of about 10%. In a few test crystals an s electron was worth about +3.6 mm/s of shift, and a p electron −0.4."]}, "run_times": {"this_property": ["r²SCAN single point with electric field gradients, 2 runs (8 atoms): 24 s (1,296 k-points) and 47 s (2,520 k-points) on 16 vCPUs (Intel Xeon).", "r²SCAN single point (8 atoms, 560 k-points): 53 s on 4 vCPUs (Intel Xeon).", "Together these used 22 vCPU-minutes."]}}